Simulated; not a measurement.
{"formula": "BaAg3", "space_group": "Pmmn", "property": "electric field gradients and quadrupole couplings", "method": {"name": "r²SCAN", "program": "dft", "known_error": "In our tests on 74 crystals, 83 quadrupole couplings of various elements lay typically 10% from the measured ones, and within 25% four times in five, though small ones can be far off."}, "notes": ["The gradients are for atoms at rest. Vzz is the tensor's principal value of largest size. A coupling is the size of eQVzz/h, for the isotope's tabulated quadrupole moment Q (Stone, IAEA, INDC(NDS)-0833, 2021). A site's number counts its element's sites in the structure's order."], "caution": "Some of these results are doubtful; see the notes after them.", "structure": {"origin_choice": 2, "cell": {"a": 4.752, "b": 7.378, "c": 6.177}, "sites": [["Ba", "2a", 0.25, 0.25, 0.1397], ["Ag", "2b", 0.25, 0.75, 0.3367], ["Ag", "4e", 0.25, 0.0508, 0.6243]], "relaxed_in": "r²SCAN", "starting_structure": "a calculated one from the Alexandria database"}, "values": {"sites": {"Ba": {"Vzz_1e21_V_per_m2": -6.16, "asymmetry": 0.51, "Vzz_axis": "along c", "isotope": "137Ba", "quadrupole_coupling_size_MHz": 35.1, "highest_NQR_line_MHz": 18.3}, "Ag1": {"Vzz_1e21_V_per_m2": 7.98, "asymmetry": 0.32}, "Ag2": {"Vzz_1e21_V_per_m2": 11.9, "asymmetry": 0.15}}}, "ground_state": {"method": "r²SCAN", "program": "dft", "energy_above_hull_meV_per_atom": 46, "magnetic_order": "none"}, "notes_on_the_results": {"notes": ["At Ag1 and Ag2, a coarser mesh of k-points may change the gradient by up to a quarter, or by 0.04 × 10²¹ V/m² where it is small.", "The remaining notes are on the crystal's structure and ground state.", "Another structure of this formula, one from Alexandria in space group R-3m, lies 18 meV per atom below the crystal."]}, "run_times": {"this_property": ["r²SCAN single point with electric field gradients, 2 runs (8 atoms): 7 s (896 k-points) and 22 s (1,820 k-points) on 16 vCPUs (AMD EPYC)."]}}